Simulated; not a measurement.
{"formula": "Ba3Zn2In4", "space_group": "C2/m", "property": "Bader charges", "method": {"name": "r²SCAN, with Bader's analysis of the density", "program": "our DFT code", "known_error": "In our tests on over 100 crystals, our DFT code's and VASP's mean charges of an element differed by 0.01 e in the median, and by about 0.3 e at most, in perchlorates, where our DFT code's match a calculation with all the electrons."}, "notes": ["Sites are numbered by element in the order of the structure's list, and are given only where an element's atoms differ by 0.05 e or more.", "A Bader charge is not an oxidation state: in a salt it's usually smaller, and in an alloy it also counts how the atoms share the space.", "Our own script averages the atoms' charges, and gives any maximum of the density on a bond between two like atoms of a non-metal or metalloid to those atoms.", "Electrons between the atoms, as in an electride, count as an atom's unless the density has a maximum there."], "values": {"mean_charges_e": {"Ba": 1.18, "Zn": -0.45, "In": -0.66}, "charges_of_unlike_sites_e": {"In1": -0.71, "In2": -0.6}, "mean_basin_volumes_Å3": {"Ba": 29.2, "Zn": 27.7, "In": 34.7}}, "structure": {"cell": {"a": 12.146, "b": 5.04, "c": 9.83, "beta": 110.47}, "sites": [["Ba", "2a", 0, 0, 0], ["Ba", "4i", 0.3204, 0, 0.3511], ["Zn", "4i", 0.4071, 0, 0.7328], ["In", "4i", 0.0193, 0, 0.354], ["In", "4i", 0.2565, 0, 0.9139]], "relaxed_in": "r²SCAN", "starting_structure": "a calculated one from the Alexandria database"}, "ground_state": {"method": "r²SCAN", "program": "our DFT code", "energy_above_hull_meV_per_atom": 41, "magnetic_order": "none"}, "run_times": {"this_property": ["Our DFT code, r²SCAN single point with Bader charges (9 atoms, 375 k-points): 14 s on 16 vCPUs (AMD EPYC)."]}}